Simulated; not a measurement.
{"step": "Pt(PF3)2* → Pt(PF3)* + PF3*", "face": "Pt(111)", "about": "Part of a network of reactions for the thermal atomic layer deposition of Pt on itself. The slab was cut from the crystal at rev-vdW-DF2's lattice (a = 3.954 Å), and is 6.8 Å thick, with its lowest 50% of atoms held. In rev-vdW-DF2's tests of this slab with Cl, CO and an adatom, a finer k-mesh than the energies' moved an energy of adsorption by up to 0.02 eV (1.5%), a wider cell (where the site was the same) by 0.03 eV (1.7%), and more held layers by 0.04 eV (2.7%), where the percentages are of those energies' mean size.", "method": "Plane-wave PAW DFT in our DFT code. rev-vdW-DF2 made the structures and vibrations, from starts that learned potentials proposed, and r²SCAN+rVV10, optB88-vdW and RPBE are single points on those structures. optB88-vdW is close kin to rev-vdW-DF2, so their agreement shows little, and RPBE has no dispersion, so it binds large fragments too weakly. A star marks what is adsorbed. Each fragment is alone in its cell on a clean face, where a film that grows is crowded and rough. Energies are electronic, with no zero-point energy unless they say so. The slab is Pt76, with its lowest 38 atoms held, in a cell of 1.29 nm² by 25 Å, with a dipole correction. Its k-mesh is 2×2 shifted for structures and 3×3 shifted for energies, which are extrapolated from a Gaussian smearing of 0.2 eV. Each energy had a search for lower electronic states. rev-vdW-DF2's also tested for a magnet, and the other methods have spin only where it found one. Wavenumbers are with the slab held still, so by the reduced mass the stretch of a bond to one of its atoms is too low, by up to about half where that atom is much the lighter. Reactants and products are each at their lowest found, and apart, from runs that aren't among those timed here. Atoms count as bonded within 1.22 times the sum of their covalent radii plus 0.1 Å, and hollows of different stacking aren't told apart.", "search": "The learned potential PET-MAD began 18 scans and 40 guesses with the bonds half made, and refined the lowest, which it also tried at 24 other places. Another learned potential climbed from 32 copies of the lowest tops. A second search began from a low pose of Pt(PF3)2* that DFT had relaxed, and DFT also tried pulling that apart. DFT tried 2 of the lowest paths, and a lower one may exist. Moves between sites and conformers are taken to be faster than the step. One calculator jumped between all these structures, which is the likely cause of any warning on its trajectory's energy.", "known_errors": ["Against 15 barriers of small molecules on Ru, Rh, Ir and NiAl, derived from measurements (three are those of functionals that match molecular beams, one of them RPBE), the mean absolute error was 0.41 eV (46% of the mean size) in rev-vdW-DF2, 0.50 (55%) in r²SCAN+rVV10, 0.35 (39%) in optB88-vdW and 0.16 (18%) in RPBE. On average rev-vdW-DF2 put the 7 from the gas 0.56 eV (77%) too low, the 5 splittings on the surface 0.29 eV (31%) too low and the 3 recombinations 0.28 eV (22%) too high. In rev-vdW-DF2, 29 differences between them of over 0.2 eV (0.87 on average) were 58% off, and 86% had the right sign. So rev-vdW-DF2 missed our pass mark (0.2 eV and 25%, with differences under 50% off and 85% right in sign). RPBE met it. Trends between faces are barely tested. No measured case had a halogen, a precursor or a large ligand, or was on Mo or a silicide.", "In all 26 whole reactions that were checked against tabulated enthalpies (of metal halides, carbonyls and RuO₄), all four methods put the way from the gaseous precursor to the film too far uphill, by a mean 1.6 to 1.9 eV a molecule (47% to 57% of the mean size). Their spread doesn't show this error, and how it's shared among the steps is unknown.", "A random 162 steps were searched again on PET-MAD alone, about three times as hard and from another seed. In rev-vdW-DF2 its top was over 0.1 eV lower (about 14% of a typical barrier) in 24, and that much higher in 11. Only 10 of the lower ones were converged saddles that lead to the products, and those were at most 0.5 eV lower.", "As a test of the program alone, VASP made r²SCAN+rVV10 single points on the same structures for 1099 steps of smaller fragments without spin. Its barriers differed from our DFT code's by a mean 0.004 eV (0.6% of their mean size), and by at most 0.03."], "top_above_the_reactants_eV": {"rev-vdW-DF2": 0.33, "r²SCAN+rVV10": 0.24, "optB88-vdW": 0.36, "RPBE": 0.54, "range": "0.30 eV, 82% of their mean size (0.12 eV without RPBE)"}, "reaction_energy_eV": {"rev-vdW-DF2": -0.08, "r²SCAN+rVV10": -0.18, "optB88-vdW": -0.05, "RPBE": -0.01, "range": "0.17 eV, of values near zero (0.13 eV without RPBE)", "signs": "too near zero to tell"}, "rates": {"about": "By transition-state theory, at kT/h over the highest in free energy of the top and the two sides, with no tunnelling, diffusion or count of equivalent paths. Where two fragments meet, a constant is per site, and is to be multiplied by both coverages. The adsorbate's atoms vibrate harmonically on a rigid slab, with imaginary modes and those under 50 cm⁻¹ raised to that, which understates the entropy of what is loosely bound.", "°C": [200, 300, 400], "forward": {"rev-vdW-DF2_zero_point_change_to_the_top_eV": -0.02, "rev-vdW-DF2_prefactor_over_the_top_at_300_°C_per_s": "6.8e+11", "log10_rate_constant_per_s": {"rev-vdW-DF2": [8.6, 9.2, 9.6], "r²SCAN+rVV10": [9.6, 10.0, 10.3], "optB88-vdW": [8.3, 8.9, 9.3], "RPBE": [6.3, 7.3, 8.0], "range": [3.3, 2.7, 2.3], "range_without_RPBE": [1.3, 1.1, 1.0]}}, "backward": {"rev-vdW-DF2_zero_point_change_to_the_top_eV": -0.03, "rev-vdW-DF2_prefactor_over_the_top_at_300_°C_per_s": "6.1e+11", "log10_rate_constant_per_s": {"rev-vdW-DF2": [7.7, 8.4, 8.9], "r²SCAN+rVV10": [7.6, 8.4, 8.9], "optB88-vdW": [7.7, 8.5, 9.0], "RPBE": [6.2, 7.2, 7.9], "range": [1.5, 1.3, 1.1], "range_without_RPBE": [0.1, 0.1, 0.1]}}}, "in_rev-vdW-DF2": {"apart": {"Pt(PF3)2*": "Pt to 3 Pt", "Pt(PF3)*": "Pt to 3 Pt", "PF3*": "P to 1 Pt"}, "along_the_path": {"top": {"eV_against_the_top_on_the_structures_mesh": 0.0, "parting_Pt1–F5_Å": 2.76, "bonded": "Pt to 3 Pt; P to 3 Pt"}, "after": {"eV_against_the_top_on_the_structures_mesh": -0.12, "parting_Pt1–F5_Å": 3.02, "bonded": "Pt to 3 Pt; P to 2 Pt"}}, "at_the_top": {"bonds_to_the_slab_Å": {"Pt1–Pt(s)": [2.56, 2.58, 2.96], "P3–Pt(s)": [2.4, 2.4, 2.52]}, "own_bonds_Å": {"F2–P3": 1.6, "P3–F4": 1.6, "P3–F5": 1.62, "Pt1–P7": 2.15, "F6–P7": 1.57, "P7–F8": 1.57, "P7–F9": 1.57}, "bader_charge_e": 0.21, "bader_charges_e": {"Pt1": -0.06, "F2": -0.78, "P3": 2.4, "F4": -0.78, "F5": -0.79, "F6": -0.78, "P7": 2.58, "F8": -0.79, "F9": -0.79}, "work_function_eV": {"clean": 5.95, "with_it": 5.99}, "d_band_centre_of_the_bonded_atoms_when_clean_eV": -2.18, "largest_move_of_a_slab_atom_Å": 0.22, "wavenumbers_cm-1": "17i 19 28 34 66 77 83 100 117 180 186 194 195 198 247 337 347 348 353 480 503 677 749 752 840 853 856", "structure_Å": "Pt1 0.00 0.00 2.03; F2 -1.91 -3.39 2.84; P3 -2.79 -2.37 1.96; F4 -4.14 -2.62 2.77; F5 -2.38 -1.09 2.88; F6 0.78 -0.62 5.09; P7 1.34 -0.52 3.62; F8 2.59 0.39 3.89; F9 2.07 -1.91 3.54; Pt(s) -0.99 -2.12 0.22; Pt(s) 1.38 -0.51 -0.07; Pt(s) -1.41 0.68 -0.03; Pt(s) -3.25 -3.84 0.12; Pt(s) -3.61 -1.05 0.13"}}, "run_times": ["a search for a fragment's poses with the learned potential PET-MAD (85 atoms): 1,143 s on 16 vCPUs (Intel Xeon).", "a search for a step's saddles with the learned potential PET-MAD, 2 runs (85 atoms): 1,609 to 2,124 s each on 16 vCPUs (Intel Xeon).", "rev-vdW-DF2 search for a saddle and its ends in our DFT code, with the learned potential PET-MAD choosing the steps, 4 runs (85 atoms): 1,518 to 5,829 s each on 16 vCPUs (AMD EPYC, Intel Xeon).", "rev-vdW-DF2 relaxation of a slab in our DFT code (76 atoms): 85 s on 16 vCPUs (Intel Xeon).", "rev-vdW-DF2 single point on a slab in our DFT code, with a search for lower electronic states, 3 runs (76 to 85 atoms): 26 to 644 s each on 16 vCPUs (AMD EPYC).", "r²SCAN+rVV10 single point on a slab in our DFT code, with a search for lower electronic states, 2 runs (76 to 85 atoms): 201 to 1,208 s each on 16 vCPUs (AMD EPYC, Intel Xeon).", "optB88-vdW single point on a slab in our DFT code, with a search for lower electronic states, 2 runs (76 to 85 atoms): 97 to 106 s each on 16 vCPUs (AMD EPYC).", "RPBE single point on a slab in our DFT code, with a search for lower electronic states, 2 runs (76 to 85 atoms): 86 to 88 s each on 16 vCPUs (Intel Xeon).", "searches for saddles and their ends with a learned potential, and not DFT (85 atoms): 29 s on one shared H100.", "rev-vdW-DF2 force constants of an adsorbate by finite differences in our DFT code, 2 runs (85 atoms): 713 to 1,574 s each on 16 vCPUs (AMD EPYC, Intel Xeon)."]}